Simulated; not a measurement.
{"series": "recombinative desorption, as the site changes (reaction: H* + H* → H₂(g); crystal: Si₀.₅Ge₀.₅; face: (001)-2×1; cover of the other sites: none; site's atoms: Si and Ge; strain: that of growth on Si)", "what_changes": "the site", "about": "These values are gathered from the members' own records, and the series may have further members that aren't given here. A pair of members is compared in the methods that have both. The methods disagree on it if two put it in opposite orders, each by more than any stated margin, and it's otherwise too close to tell if one is within that margin. Signs are counted likewise. A percentage is null where the mean size is within the margin. Agreement between methods doesn't show that they're right.", "quantities": [{"quantity": "the barrier from the lowest earlier minimum on the surface to the saddle, in eV", "methods_and_checks": ["Plane-wave PAW DFT on slabs in the DFT code, with no zero-point terms. A learned potential proposed the structures, r²SCAN+rVV10 converged them, and any other method is a single point on those. This sort of step missed our check against measurements. Against 6 measured barriers to the desorption of H₂ from Si, Ge and diamond, and of HCl and HBr from Ge, with zero-point terms added and the lowest of our mechanisms for each, r²SCAN+rVV10 was off by 0.33 eV on average (15% of their mean size), and too high in 4. On the same structures the error was 0.34 eV (15%) in HSE06-D3(BJ), 0.43 eV (19%) in rev-vdW-DF2, 0.49 eV (21%) in RPBE. Of 8 differences over 0.3 eV between those cases, r²SCAN+rVV10 had the right sign in 8, and was off by 0.63 eV (39%) on average. Most of the references rest on desorption peaks with an assumed prefactor, and are uncertain by about 15%. The largest misses, on diamond, are each for one mechanism. RPBE has no dispersion term, so can put a state that dispersion binds, as it does a large adsorbed molecule, far too high. The methods' agreement is therefore also counted without it."], "members": [{"member": "at neighbouring atoms of two dimers in one row (Si–H and Ge–H)", "note": "Its own record lists a doubt. The program warned of one of its states in HSE06-D3(BJ).", "r²SCAN+rVV10": 2.36, "HSE06-D3(BJ)": 2.51, "rev-vdW-DF2": 1.79, "RPBE": 1.78}, {"member": "at the two atoms of one dimer (Si–H and Ge–H)", "note": "Its own record lists a doubt.", "r²SCAN+rVV10": 1.98, "HSE06-D3(BJ)": 1.95, "rev-vdW-DF2": 1.72, "RPBE": 1.74}], "agreement": {"margin": 0.03, "all methods but RPBE": {"on_each_member's_sign": {"agree": 2, "disagree": 0}, "on_each_pair's_order": {"agree": 1, "disagree": 0}}, "all methods": {"on_each_member's_sign": {"agree": 2, "disagree": 0}, "on_each_pair's_order": {"agree": 1, "disagree": 0}}, "HSE06-D3(BJ) against r²SCAN+rVV10": {"on_each_member's_sign": {"agree": 2, "disagree": 0}, "on_each_pair's_order": {"agree": 1, "disagree": 0}, "mean_difference": 0.06, "mean_absolute_difference_as_percent_of_the_mean_size": 4.1, "mean_absolute_difference_in_changes_between_members_as_percent_of_their_mean_size": 47.4}, "rev-vdW-DF2 against r²SCAN+rVV10": {"on_each_member's_sign": {"agree": 2, "disagree": 0}, "on_each_pair's_order": {"agree": 1, "disagree": 0}, "mean_difference": -0.415, "mean_absolute_difference_as_percent_of_the_mean_size": 19.1, "mean_absolute_difference_in_changes_between_members_as_percent_of_their_mean_size": 81.6}, "RPBE against r²SCAN+rVV10": {"on_each_member's_sign": {"agree": 2, "disagree": 0}, "on_each_pair's_order": {"agree": 1, "disagree": 0}, "mean_difference": -0.41, "mean_absolute_difference_as_percent_of_the_mean_size": 18.9, "mean_absolute_difference_in_changes_between_members_as_percent_of_their_mean_size": 89.5}}}, {"quantity": "the largest rise on the whole way from the reactants to the products, any desorption included, in eV", "methods_and_checks": ["Plane-wave PAW DFT on slabs in the DFT code, with no zero-point terms. A learned potential proposed the structures, r²SCAN+rVV10 converged them, and any other method is a single point on those. This sort of step missed our check against measurements. Against 6 measured barriers to the desorption of H₂ from Si, Ge and diamond, and of HCl and HBr from Ge, with zero-point terms added and the lowest of our mechanisms for each, r²SCAN+rVV10 was off by 0.33 eV on average (15% of their mean size), and too high in 4. On the same structures the error was 0.34 eV (15%) in HSE06-D3(BJ), 0.43 eV (19%) in rev-vdW-DF2, 0.49 eV (21%) in RPBE. Of 8 differences over 0.3 eV between those cases, r²SCAN+rVV10 had the right sign in 8, and was off by 0.63 eV (39%) on average. Most of the references rest on desorption peaks with an assumed prefactor, and are uncertain by about 15%. The largest misses, on diamond, are each for one mechanism. RPBE has no dispersion term, so can put a state that dispersion binds, as it does a large adsorbed molecule, far too high. The methods' agreement is therefore also counted without it."], "members": [{"member": "at neighbouring atoms of two dimers in one row (Si–H and Ge–H)", "note": "Its own record lists a doubt. The program warned of one of its states in HSE06-D3(BJ).", "r²SCAN+rVV10": 2.36, "HSE06-D3(BJ)": 2.51, "rev-vdW-DF2": 1.79, "RPBE": 1.78}, {"member": "at the two atoms of one dimer (Si–H and Ge–H)", "note": "Its own record lists a doubt.", "r²SCAN+rVV10": 1.98, "HSE06-D3(BJ)": 1.95, "rev-vdW-DF2": 1.72, "RPBE": 1.74}], "agreement": {"margin": 0.03, "all methods but RPBE": {"on_each_member's_sign": {"agree": 2, "disagree": 0}, "on_each_pair's_order": {"agree": 1, "disagree": 0}}, "all methods": {"on_each_member's_sign": {"agree": 2, "disagree": 0}, "on_each_pair's_order": {"agree": 1, "disagree": 0}}, "HSE06-D3(BJ) against r²SCAN+rVV10": {"on_each_member's_sign": {"agree": 2, "disagree": 0}, "on_each_pair's_order": {"agree": 1, "disagree": 0}, "mean_difference": 0.06, "mean_absolute_difference_as_percent_of_the_mean_size": 4.1, "mean_absolute_difference_in_changes_between_members_as_percent_of_their_mean_size": 47.4}, "rev-vdW-DF2 against r²SCAN+rVV10": {"on_each_member's_sign": {"agree": 2, "disagree": 0}, "on_each_pair's_order": {"agree": 1, "disagree": 0}, "mean_difference": -0.415, "mean_absolute_difference_as_percent_of_the_mean_size": 19.1, "mean_absolute_difference_in_changes_between_members_as_percent_of_their_mean_size": 81.6}, "RPBE against r²SCAN+rVV10": {"on_each_member's_sign": {"agree": 2, "disagree": 0}, "on_each_pair's_order": {"agree": 1, "disagree": 0}, "mean_difference": -0.41, "mean_absolute_difference_as_percent_of_the_mean_size": 18.9, "mean_absolute_difference_in_changes_between_members_as_percent_of_their_mean_size": 89.5}}}, {"quantity": "the reaction energy, in eV", "methods_and_checks": ["Plane-wave PAW DFT on slabs in the DFT code, with no zero-point terms. A learned potential proposed the structures, r²SCAN+rVV10 converged them, and any other method is a single point on those. This sort of step missed our check against measurements. Against 6 measured barriers to the desorption of H₂ from Si, Ge and diamond, and of HCl and HBr from Ge, with zero-point terms added and the lowest of our mechanisms for each, r²SCAN+rVV10 was off by 0.33 eV on average (15% of their mean size), and too high in 4. On the same structures the error was 0.34 eV (15%) in HSE06-D3(BJ), 0.43 eV (19%) in rev-vdW-DF2, 0.49 eV (21%) in RPBE. Of 8 differences over 0.3 eV between those cases, r²SCAN+rVV10 had the right sign in 8, and was off by 0.63 eV (39%) on average. Most of the references rest on desorption peaks with an assumed prefactor, and are uncertain by about 15%. The largest misses, on diamond, are each for one mechanism. RPBE has no dispersion term, so can put a state that dispersion binds, as it does a large adsorbed molecule, far too high. The methods' agreement is therefore also counted without it."], "members": [{"member": "at neighbouring atoms of two dimers in one row (Si–H and Ge–H)", "note": "Its own record lists a doubt.", "r²SCAN+rVV10": 1.34, "HSE06-D3(BJ)": 1.28, "rev-vdW-DF2": 1.01, "RPBE": 0.82}, {"member": "at the two atoms of one dimer (Si–H and Ge–H)", "note": "Its own record lists a doubt.", "r²SCAN+rVV10": 1.56, "HSE06-D3(BJ)": 1.52, "rev-vdW-DF2": 1.18, "RPBE": 1.04}], "agreement": {"margin": 0.03, "all methods but RPBE": {"on_each_member's_sign": {"agree": 2, "disagree": 0}, "on_each_pair's_order": {"agree": 1, "disagree": 0}}, "all methods": {"on_each_member's_sign": {"agree": 2, "disagree": 0}, "on_each_pair's_order": {"agree": 1, "disagree": 0}}, "HSE06-D3(BJ) against r²SCAN+rVV10": {"on_each_member's_sign": {"agree": 2, "disagree": 0}, "on_each_pair's_order": {"agree": 1, "disagree": 0}, "mean_difference": -0.05, "mean_absolute_difference_as_percent_of_the_mean_size": 3.4, "mean_absolute_difference_in_changes_between_members_as_percent_of_their_mean_size": 9.1}, "rev-vdW-DF2 against r²SCAN+rVV10": {"on_each_member's_sign": {"agree": 2, "disagree": 0}, "on_each_pair's_order": {"agree": 1, "disagree": 0}, "mean_difference": -0.355, "mean_absolute_difference_as_percent_of_the_mean_size": 24.5, "mean_absolute_difference_in_changes_between_members_as_percent_of_their_mean_size": 22.7}, "RPBE against r²SCAN+rVV10": {"on_each_member's_sign": {"agree": 2, "disagree": 0}, "on_each_pair's_order": {"agree": 1, "disagree": 0}, "mean_difference": -0.52, "mean_absolute_difference_as_percent_of_the_mean_size": 35.9, "mean_absolute_difference_in_changes_between_members_as_percent_of_their_mean_size": 0.0}}}]}